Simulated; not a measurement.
{"material": "La₄Rh₃ on β-Ga₂O₃(001)", "family": "contacts to zinc oxide and gallium oxide", "design": {"semiconductor": "beta-Ga2O3", "face": "(001)", "contact": "La4Rh3"}, "name": "La₄Rh₃ on β-Ga₂O₃(001)", "semiconductor": "beta-Ga2O3", "semiconductor_face": "(001)", "contact": "La4Rh3", "contact_structure": "relaxed from COD 1541074", "contact_space_group": "I-43d", "spin": "none, so any magnetic order is left out", "terminating_element": null, "segregated_element": null, "method": "Periodic cells of alternating semiconductor and contact, each with two interfaces and its own orientation of the contact, which takes the strain. The learned potential PET-MAD chose each cell's endings and arrangement. The DFT code then relaxed all but the semiconductor's middle in r²SCAN (PAW, 480 eV). A barrier joins r²SCAN's Fermi level to the bulk's HSE06 band edges through the electrostatic potential in that middle. It and the interface energy are means of the cell's two interfaces. The interface energy is against the bulk semiconductor and the strained contact, whose strain energy is the learned potential's, at the chemical potentials given, which are in the middle of any range that is left free, and against the pure element for any added atoms. That with no reservoir has each cell at the potentials that favour it least, of those that the two crystals allow. A relaxation has settled once its forces are under 0.12 eV/Å and the next step promises under 0.03 eV, or once they are under 0.35 eV/Å and two steps have gained under 0.03 eV.", "check_against_measurements": {"summary": "This method failed its comparison with measurements on such contacts. Against published electron barriers of 28 contacts on ZnO and β-Ga₂O₃, it was 0.57 eV off (root mean square), and 0.28 eV too low on average. The difference between two contacts was 0.75 eV off, which is worse than the 0.25 eV of predicting none, as it makes barriers vary with the metal far more than measured ones do. Compounds and interface energies are unchecked. That comparison came before the search was made to favour stoichiometric faces, and a rerun of most of its cases was still worse than predicting none. The calculated gaps of ZnO and β-Ga₂O₃ are only 2.50 and 4.19 eV, against a measured 3.35 (as quoted in Allen's thesis, University of Canterbury, 2008) and 4.88 (as quoted by Mock et al., Physical Review B 96, 245205, 2017), so hole barriers are probably too low. So these values are this method's, and aren't known to be a real contact's.", "properties": {}}, "notes": ["every interface is clean and at 0 K; the search lets the outer 3 to 4 Å of each crystal mix, which for a reactive metal can take up most or all of the contact, as that may be only 11 Å thick", "the search is short and can miss the lowest arrangement, and the barriers have no image lowering or band bending", "the k-mesh is shifted to leave out the zone's centre, so states at a band's very edge aren't sampled; a negative barrier means that the Fermi level lies in the band, and its size is rough", "in choosing the cells, any more or less O than a stoichiometric face has was priced at whichever end of the semiconductor's range of chemical potentials favours it least"], "caution": "Some of these results are doubtful; see the notes after them.", "electron_barrier_eV": 0.11, "hole_barrier_eV": 4.08, "hse06_band_gap_eV": 4.19, "interface_energy_J_per_m2": -3.13, "interface_energy_with_no_reservoir_J_per_m2": -1.01, "values_are": "means over the cells", "cells_without_a_result": 0, "barrier_standard_error_eV": 0.27, "barrier_standard_error_is": "from the 0.27 eV by which such a contact's cells usually scatter", "chemical_potentials_against_the_elements_eV": {"Ga": -2.61, "O": -1.74, "La": -0.65, "Rh": -0.87}, "cells": [{"contact_face": "(110)", "contact_strains_percent": [1.4, -3.6], "area_angstrom2": 55.9, "formula": "Ga48La16O80Rh11", "electron_barrier_eV": 0.11, "hole_barrier_eV": 4.08, "interface_energy_J_per_m2": -3.13, "rough_electron_barriers_at_the_semiconductors_upper_and_lower_faces_from_the_field_in_its_middle_eV": [-0.03, 0.24], "k_mesh": [4, 4, 1], "largest_force_eV_per_angstrom": 0.105, "relaxation_settled": true, "thickest_mixed_layer_angstrom": 1.4, "contact_atoms": 27, "contact_atoms_over_3.6_angstrom_from_the_semiconductors": 14, "structure_from_the_learned_potential": {"lattice_angstrom": [[4.557, 6.128, 0.0], [-4.557, 6.128, 0.0], [-1.05, 3.756, 36.707]], "species": ["La", "Rh", "La", "Rh", "Rh", "O", "La", "O", "La", "La", "La", "O", "O", "O", "O", "O", "O", "Ga", "Ga", "Ga", "O", "O", "O", "Ga", "Ga", "Ga", "O", "O", "O", "O", "O", "O", "Ga", "Ga", "Ga", "O", "O", "O", "Ga", "Ga", "Ga", "O", "O", "O", "O", "O", "O", "Ga", "Ga", "Ga", "O", "O", "O", "Ga", "Ga", "Ga", "O", "O", "O", "O", "O", "O", "Ga", "Ga", "Ga", "O", "O", "O", "Ga", "Ga", "Ga", "O", "O", "O", "O", "O", "O", "Ga", "Ga", "Ga", "O", "O", "O", "Ga", "Ga", "Ga", "O", "O", "O", "O", "O", "O", "Ga", "Ga", "Ga", "O", "O", "O", "Ga", "Ga", "Ga", "O", "O", "O", "O", "O", "O", "Ga", "Ga", "Ga", "O", "O", "O", "Ga", "Ga", "Ga", "O", "O", "O", "O", "O", "O", "Ga", "Ga", "Ga", "O", "O", "O", "Ga", "Ga", "Ga", "O", "O", "O", "O", "O", "O", "La", "La", "La", "La", "Rh", "Rh", "Rh", "Rh", "Rh", "La", "La", "La", "La", "La", "Rh", "Rh", "Rh", "La"], "cartesian_positions_angstrom": [[1.447, 2.07, -17.033], [-0.121, 4.137, -16.606], [4.251, 5.239, -16.022], [-2.408, 9.879, -15.188], [1.922, 10.503, -16.112], [0.784, 7.33, -13.47], [-0.189, 2.715, -13.626], [4.21, 6.532, -13.807], [-3.28, 5.019, -12.82], [-1.142, 7.884, -12.307], [2.121, 5.593, -12.666], [-1.535, 3.718, -12.037], [1.459, 3.413, -11.959], [-0.25, 9.947, -11.762], [-2.958, 6.324, -10.881], [0.004, 6.316, -10.8], [3.027, 6.256, -10.703], [-1.529, 3.33, -10.23], [1.458, 3.312, -10.096], [-0.007, 9.504, -9.954], [-1.525, 8.445, -9.904], [-0.051, 2.316, -9.886], [1.494, 8.498, -9.933], [0.006, 0.453, -9.587], [-1.495, 6.479, -9.506], [1.494, 6.595, -9.524], [-1.523, 4.647, -8.904], [1.503, 4.689, -8.874], [0.02, 10.894, -8.814], [-3.032, 6.752, -8.164], [-0.011, 6.733, -8.127], [3.004, 6.756, -8.129], [0.007, 4.83, -7.421], [-3.039, 4.875, -7.389], [3.03, 4.906, -7.383], [-1.508, 9.092, -7.194], [1.499, 9.078, -7.169], [0.007, 2.927, -7.167], [-3.021, 8.084, -6.822], [-0.011, 8.073, -6.793], [3.028, 8.088, -6.811], [-1.514, 5.203, -6.287], [0.003, 11.369, -6.262], [1.506, 5.191, -6.278], [3.03, 7.63, -5.051], [-0.007, 7.612, -5.045], [-3.024, 7.614, -5.066], [-1.519, 4.751, -4.484], [0.0, 10.878, -4.484], [1.519, 4.751, -4.484], [-1.519, 9.885, -4.196], [0.0, 3.757, -4.196], [1.519, 9.885, -4.196], [-1.519, 7.976, -3.866], [0.0, 1.848, -3.866], [1.519, 7.976, -3.866], [-1.519, 6.085, -3.178], [0.0, 12.213, -3.178], [1.519, 6.085, -3.178], [3.038, 8.141, -2.462], [0.0, 8.141, -2.462], [-3.038, 8.141, -2.462], [3.038, 6.251, -1.775], [0.0, 6.251, -1.775], [-3.038, 6.251, -1.775], [3.038, 4.341, -1.445], [0.0, 4.341, -1.445], [-3.038, 4.341, -1.445], [-1.519, 3.348, -1.156], [0.0, 9.476, -1.156], [1.519, 3.348, -1.156], [-1.519, 6.604, -0.616], [0.0, 0.476, -0.616], [1.519, 6.604, -0.616], [-1.519, 2.88, 0.616], [0.0, 9.008, 0.616], [1.519, 2.88, 0.616], [-1.519, 6.136, 1.156], [0.0, 0.008, 1.156], [1.519, 6.136, 1.156], [3.038, 5.143, 1.445], [0.0, 5.143, 1.445], [-3.038, 5.143, 1.445], [-1.519, 9.361, 1.775], [0.0, 3.233, 1.775], [1.519, 9.361, 1.775], [-1.519, 7.471, 2.462], [0.0, 1.343, 2.462], [1.519, 7.471, 2.462], [-1.519, 3.399, 3.178], [0.0, 9.527, 3.178], [1.519, 3.399, 3.178], [3.038, 7.636, 3.866], [0.0, 7.636, 3.866], [-3.038, 7.636, 3.866], [3.038, 5.727, 4.196], [0.0, 5.727, 4.196], [-3.038, 5.727, 4.196], [-1.519, 4.734, 4.484], [0.0, 10.861, 4.484], [1.519, 4.734, 4.484], [-1.518, 7.994, 5.057], [0.0, 1.871, 5.043], [1.52, 8.011, 5.052], [-1.522, 4.292, 6.278], [0.009, 10.403, 6.278], [1.518, 4.266, 6.269], [1.519, 7.524, 6.788], [-0.005, 1.396, 6.789], [-1.507, 7.527, 6.81], [3.034, 6.521, 7.141], [-3.034, 6.551, 7.162], [0.009, 6.528, 7.194], [3.038, 4.609, 7.386], [0.001, 4.607, 7.39], [-3.031, 4.65, 7.407], [-0.019, 2.743, 8.097], [1.509, 8.873, 8.117], [-1.516, 8.864, 8.147], [1.544, 4.75, 8.852], [-1.536, 4.792, 8.893], [0.009, 10.932, 8.868], [-1.518, 2.878, 9.463], [0.029, 9.094, 9.484], [1.514, 2.917, 9.567], [3.01, 7.128, 9.818], [-3.092, 7.172, 9.85], [-0.012, 7.156, 9.908], [1.518, 6.124, 10.041], [-1.589, 6.188, 10.098], [4.525, 6.167, 10.133], [-0.011, 3.221, 10.723], [1.55, 9.228, 10.833], [-1.436, 9.253, 10.834], [1.326, 5.818, 11.877], [-1.608, 6.079, 11.981], [-0.121, 11.909, 11.917], [0.191, 7.748, 12.409], [-1.31, 3.83, 12.499], [2.82, 4.368, 12.758], [-3.478, 6.803, 13.587], [1.427, 9.289, 14.583], [-1.299, 8.3, 15.082], [3.137, 7.555, 15.503], [0.252, 3.435, 14.83], [-0.31, 11.084, 15.425], [-2.014, 5.059, 16.58], [0.248, 8.62, 17.27], [1.292, 5.79, 15.449], [-0.794, 0.001, 17.826], [1.353, 2.478, 17.207], [0.829, 9.667, 19.49], [-2.702, 6.07, 18.904], [2.341, 4.014, 19.139], [-0.474, 11.479, 21.102]]}, "structure_relaxed_in_r2scan": {"lattice_angstrom": [[4.557, 6.128, 0.0], [-4.557, 6.128, 0.0], [-1.27, 3.917, 36.679]], "species": ["La", "Rh", "La", "Rh", "Rh", "O", "La", "O", "La", "La", "La", "O", "O", "O", "O", "O", "O", "Ga", "Ga", "Ga", "O", "O", "O", "Ga", "Ga", "Ga", "O", "O", "O", "O", "O", "O", "Ga", "Ga", "Ga", "O", "O", "O", "Ga", "Ga", "Ga", "O", "O", "O", "O", "O", "O", "Ga", "Ga", "Ga", "O", "O", "O", "Ga", "Ga", "Ga", "O", "O", "O", "O", "O", "O", "Ga", "Ga", "Ga", "O", "O", "O", "Ga", "Ga", "Ga", "O", "O", "O", "O", "O", "O", "Ga", "Ga", "Ga", "O", "O", "O", "Ga", "Ga", "Ga", "O", "O", "O", "O", "O", "O", "Ga", "Ga", "Ga", "O", "O", "O", "Ga", "Ga", "Ga", "O", "O", "O", "O", "O", "O", "Ga", "Ga", "Ga", "O", "O", "O", "Ga", "Ga", "Ga", "O", "O", "O", "O", "O", "O", "Ga", "Ga", "Ga", "O", "O", "O", "Ga", "Ga", "Ga", "O", "O", "O", "O", "O", "O", "La", "La", "La", "La", "Rh", "Rh", "Rh", "Rh", "Rh", "La", "La", "La", "La", "La", "Rh", "Rh", "Rh", "La"], "cartesian_positions_angstrom": [[1.648, 1.881, -16.888], [-0.137, 3.803, -16.313], [4.191, 5.352, -16.106], [-2.143, 9.647, -15.095], [1.935, 10.663, -16.045], [0.898, 7.428, -13.404], [-0.218, 2.707, -13.626], [4.164, 6.52, -13.779], [-3.285, 4.994, -12.916], [-1.106, 7.93, -12.368], [2.174, 5.606, -12.689], [-1.539, 3.782, -11.987], [1.464, 3.44, -11.951], [-0.25, 9.983, -11.724], [-2.993, 6.317, -10.834], [-0.006, 6.349, -10.748], [2.998, 6.286, -10.668], [-1.542, 3.348, -10.217], [1.449, 3.32, -10.117], [-0.024, 9.518, -9.949], [-1.541, 8.462, -9.866], [-0.061, 2.34, -9.825], [1.49, 8.524, -9.846], [0.012, 0.453, -9.641], [-1.516, 6.498, -9.537], [1.484, 6.609, -9.523], [-1.534, 4.663, -8.858], [1.49, 4.677, -8.843], [-0.001, 10.897, -8.779], [-3.023, 6.753, -8.134], [-0.016, 6.742, -8.094], [2.978, 6.755, -8.082], [-0.006, 4.85, -7.433], [-3.045, 4.893, -7.399], [3.021, 4.917, -7.397], [-1.516, 9.102, -7.12], [1.496, 9.102, -7.089], [-0.005, 2.949, -7.087], [-3.035, 8.089, -6.824], [-0.01, 8.084, -6.797], [3.021, 8.097, -6.811], [-1.52, 5.211, -6.262], [-0.006, 11.374, -6.241], [1.499, 5.209, -6.253], [3.033, 7.637, -5.025], [-0.004, 7.625, -5.021], [-3.033, 7.634, -5.036], [-1.519, 4.751, -4.484], [0.0, 10.878, -4.484], [1.519, 4.751, -4.484], [-1.519, 9.885, -4.196], [0.0, 3.757, -4.196], [1.519, 9.885, -4.196], [-1.519, 7.976, -3.866], [0.0, 1.848, -3.866], [1.519, 7.976, -3.866], [-1.519, 6.085, -3.178], [0.0, 12.213, -3.178], [1.519, 6.085, -3.178], [3.038, 8.141, -2.462], [0.0, 8.141, -2.462], [-3.038, 8.141, -2.462], [3.038, 6.251, -1.775], [0.0, 6.251, -1.775], [-3.038, 6.251, -1.775], [3.038, 4.341, -1.445], [0.0, 4.341, -1.445], [-3.038, 4.341, -1.445], [-1.519, 3.348, -1.156], [0.0, 9.476, -1.156], [1.519, 3.348, -1.156], [-1.519, 6.604, -0.616], [0.0, 0.476, -0.616], [1.519, 6.604, -0.616], [-1.519, 2.88, 0.616], [0.0, 9.008, 0.616], [1.519, 2.88, 0.616], [-1.519, 6.136, 1.156], [0.0, 0.008, 1.156], [1.519, 6.136, 1.156], [3.038, 5.143, 1.445], [0.0, 5.143, 1.445], [-3.038, 5.143, 1.445], [-1.519, 9.361, 1.775], [0.0, 3.233, 1.775], [1.519, 9.361, 1.775], [-1.519, 7.471, 2.462], [0.0, 1.343, 2.462], [1.519, 7.471, 2.462], [-1.519, 3.399, 3.178], [0.0, 9.527, 3.178], [1.519, 3.399, 3.178], [3.038, 7.636, 3.866], [0.0, 7.636, 3.866], [-3.038, 7.636, 3.866], [3.038, 5.727, 4.196], [0.0, 5.727, 4.196], [-3.038, 5.727, 4.196], [-1.519, 4.734, 4.484], [0.0, 10.861, 4.484], [1.519, 4.734, 4.484], [-1.515, 7.987, 5.031], [-0.002, 1.865, 5.02], [1.516, 7.99, 5.024], [-1.529, 4.285, 6.259], [0.002, 10.402, 6.259], [1.516, 4.268, 6.256], [1.517, 7.526, 6.797], [-0.007, 1.404, 6.798], [-1.516, 7.54, 6.816], [3.033, 6.52, 7.066], [-3.04, 6.542, 7.074], [0.001, 6.529, 7.122], [3.038, 4.61, 7.409], [-0.007, 4.603, 7.407], [-3.042, 4.641, 7.416], [-0.034, 2.752, 8.074], [1.51, 8.875, 8.093], [-1.506, 8.878, 8.119], [1.524, 4.758, 8.834], [-1.552, 4.806, 8.852], [0.006, 10.935, 8.842], [-1.529, 2.879, 9.487], [0.022, 9.089, 9.511], [1.512, 2.922, 9.613], [3.013, 7.109, 9.751], [-3.08, 7.16, 9.77], [-0.027, 7.151, 9.858], [1.504, 6.139, 10.048], [-1.586, 6.179, 10.11], [4.537, 6.177, 10.133], [-0.037, 3.196, 10.69], [1.531, 9.212, 10.777], [-1.463, 9.259, 10.79], [1.354, 5.838, 11.862], [-1.602, 6.048, 11.954], [-0.074, 11.896, 11.884], [0.158, 7.736, 12.463], [-1.328, 3.782, 12.571], [2.862, 4.398, 12.79], [-3.448, 6.771, 13.651], [1.545, 9.216, 14.583], [-1.28, 8.113, 15.09], [3.298, 7.553, 15.702], [0.352, 3.418, 14.91], [-0.289, 10.994, 15.36], [-1.88, 5.083, 16.594], [0.426, 8.572, 17.26], [1.266, 5.841, 15.418], [-0.741, -0.192, 17.781], [1.413, 2.468, 17.302], [0.463, 9.542, 19.675], [-2.696, 5.816, 18.964], [2.383, 3.994, 19.319], [-0.507, 11.869, 21.127]]}}], "notes_on_the_results": {"notes": ["in cell 1 one or more of the contact's atoms have at least four O neighbours, as in their oxide, which the mixed layer's thickness can miss; the barrier is that of this reacted interface", "in cell 1 the two interfaces together hold much more O than the semiconductor's formula gives, as the search could add and remove atoms; a real contact with less O to draw on could have another barrier", "at electron barriers under 0.31 eV the Fermi level is inside r²SCAN's own conduction band, whose electrons may hold the barrier up", "a negative interface energy may mean that the two crystals gain by reacting, or may come from where a free chemical potential was put in its range. The barrier is that of the arrangements found, and another search could give a different one", "the search could add or remove atoms at the chemical potentials given, as if from a reservoir, and the interface energy includes what that gained; had the two crystals been their only source, with pure elements left over, the same cells would give −1.01 J/m², or less if those elements reacted in turn", "in cell 1 the thin contact has sheared, changed its structure or lost its order, as most atoms in its middle have left its crystal's sites, and the interface energy includes what that gained", "the valence edge is the highest level on the k-mesh, without spin–orbit coupling, so the gap and the hole barrier may be a little over this method's converged values"]}, "run_times": ["structure search with the learned potential PET-MAD (155 atoms): 796 s on 16 vCPUs (AMD EPYC).", "r²SCAN relaxation (155 atoms): 163 s on 16 vCPUs (AMD EPYC).", "r²SCAN single point (155 atoms): 888 s on 16 vCPUs (Intel Xeon)."]}